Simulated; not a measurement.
{"formula": "BaYCuSe3", "space_group": "Cmcm", "property": "shifts of the vibrations at Γ with pressure", "method": {"name": "harmonic modes at Γ, from force constants by displacements in r²SCAN+rVV10, in cells with 2% less and more volume, with the shape and atoms relaxed", "program": "The DFT code, with our own scripts for the modes and their slopes", "known_error": "In our tests on 14 insulators without moments, half of 62 measured slopes, all under 10 cm⁻¹ per GPa, were met within 0.4, and nine in ten within 1.1."}, "notes": ["A Grüneisen parameter is −d ln ν/d ln V, and a slope is that times the frequency over the bulk modulus, both at zero pressure and 0 K.", "In our tests, two codes' Grüneisen parameters differed by up to 0.15 for lines above 170 cm⁻¹, and mostly by up to 0.4 for those from 90 to 150, and none under 90 was compared. For a line near 90 cm⁻¹ that pressure softens fast, they were −5.9 and −4.4.", "Polar modes are taken at their transverse frequencies.", "The remaining notes are on the crystal's structure and ground state.", "r²SCAN+rVV10 puts Cu's and Ag's filled d levels too high, so such a compound's gap is typically 0.6 to 1.1 eV too narrow, and can close."], "values": {"highest_mode_slope_cm-1_per_GPa": 4.7, "highest_mode_gruneisen_parameter": 1.18, "least_gruneisen_parameter_of_modes_from_50_cm-1": 0.8, "modes": [{"frequency_cm-1": 51, "symmetry": "B1u", "allowed_in": "infrared", "gruneisen_parameter": 1.3, "slope_cm-1_per_GPa": 1.2, "kinetic_energy_and_motion": "Ba 37%, Se 37%, Y 21%"}, {"frequency_cm-1": 57, "symmetry": "B1g", "allowed_in": "Raman", "gruneisen_parameter": 1.4, "slope_cm-1_per_GPa": 1.5, "kinetic_energy_and_motion": "Ba 38%, Cu 36%, Se 26%"}, {"frequency_cm-1": 64, "symmetry": "Ag", "allowed_in": "Raman", "gruneisen_parameter": 1.9, "slope_cm-1_per_GPa": 2.3, "kinetic_energy_and_motion": "Ba 41%, Se 31%, Cu 28%"}, {"frequency_cm-1": 65, "symmetry": "Au", "allowed_in": "neither Raman nor infrared", "gruneisen_parameter": 1.2, "slope_cm-1_per_GPa": 1.4, "kinetic_energy_and_motion": "Se 51%, Y 49%"}, {"frequency_cm-1": 69, "symmetry": "B3g", "allowed_in": "Raman", "gruneisen_parameter": 2.5, "slope_cm-1_per_GPa": 3.3, "kinetic_energy_and_motion": "Ba 76%, Se 20%"}, {"frequency_cm-1": 72, "symmetry": "B3u", "allowed_in": "infrared", "gruneisen_parameter": 1.8, "slope_cm-1_per_GPa": 2.4, "kinetic_energy_and_motion": "Cu 56%, Se 26%, Y 18%"}, {"frequency_cm-1": 84, "symmetry": "B1g", "allowed_in": "Raman", "gruneisen_parameter": 2.3, "slope_cm-1_per_GPa": 3.7, "kinetic_energy_and_motion": "Ba 51%, Cu 41%"}, {"frequency_cm-1": 87, "symmetry": "B3g", "allowed_in": "Raman", "gruneisen_parameter": 1.2, "slope_cm-1_per_GPa": 1.9, "kinetic_energy_and_motion": "Cu 52%, Se 33%, Ba 15%"}, {"frequency_cm-1": 92, "symmetry": "B3u", "allowed_in": "infrared", "gruneisen_parameter": 2.3, "slope_cm-1_per_GPa": 4.0, "kinetic_energy_and_motion": "Ba 69%, Y 17%"}, {"frequency_cm-1": 94, "symmetry": "B2u", "allowed_in": "infrared", "gruneisen_parameter": 1.7, "slope_cm-1_per_GPa": 3.0, "kinetic_energy_and_motion": "Cu 40%, Se 32%, Ba 20%"}, {"frequency_cm-1": 94, "symmetry": "B1u", "allowed_in": "infrared", "gruneisen_parameter": 0.8, "slope_cm-1_per_GPa": 1.4, "kinetic_energy_and_motion": "Se 40%, Y 30%, Cu 29%"}, {"frequency_cm-1": 97, "symmetry": "Ag", "allowed_in": "Raman", "gruneisen_parameter": 1.7, "slope_cm-1_per_GPa": 3.2, "kinetic_energy_and_motion": "Ba 53%, Cu 25%, Se 22%"}, {"frequency_cm-1": 98, "symmetry": "B1u", "allowed_in": "infrared", "gruneisen_parameter": 2.1, "slope_cm-1_per_GPa": 3.8, "kinetic_energy_and_motion": "Se 40%, Ba 36%, Y 19%"}, {"frequency_cm-1": 110, "symmetry": "B2u", "allowed_in": "infrared", "gruneisen_parameter": 1.6, "slope_cm-1_per_GPa": 3.3, "kinetic_energy_and_motion": "Ba 49%, Se 35%"}, {"frequency_cm-1": 132, "symmetry": "B2g", "allowed_in": "Raman", "gruneisen_parameter": 1.4, "slope_cm-1_per_GPa": 3.4, "kinetic_energy_and_motion": "Se 100%"}, {"frequency_cm-1": 136, "symmetry": "B1g", "allowed_in": "Raman", "gruneisen_parameter": 1.5, "slope_cm-1_per_GPa": 3.9, "kinetic_energy_and_motion": "Se 91%"}, {"frequency_cm-1": 142, "symmetry": "B2u", "allowed_in": "infrared", "gruneisen_parameter": 1.5, "slope_cm-1_per_GPa": 4.0, "kinetic_energy_and_motion": "Se 39%, Y 33%, Cu 27%; stretches Cu–Se"}, {"frequency_cm-1": 148, "symmetry": "Au", "allowed_in": "neither Raman nor infrared", "gruneisen_parameter": 1.5, "slope_cm-1_per_GPa": 4.2, "kinetic_energy_and_motion": "Y 51%, Se 49%"}, {"frequency_cm-1": 150, "symmetry": "B3g", "allowed_in": "Raman", "gruneisen_parameter": 1.4, "slope_cm-1_per_GPa": 3.9, "kinetic_energy_and_motion": "Se 89%"}, {"frequency_cm-1": 151, "symmetry": "B3u", "allowed_in": "infrared", "gruneisen_parameter": 1.5, "slope_cm-1_per_GPa": 4.3, "kinetic_energy_and_motion": "Y 48%, Se 47%"}, {"frequency_cm-1": 154, "symmetry": "B1g", "allowed_in": "Raman", "gruneisen_parameter": 2.0, "slope_cm-1_per_GPa": 5.9, "kinetic_energy_and_motion": "Se 75%, Cu 22%; stretches Cu–Se"}, {"frequency_cm-1": 156, "symmetry": "B3u", "allowed_in": "infrared", "gruneisen_parameter": 2.0, "slope_cm-1_per_GPa": 5.8, "kinetic_energy_and_motion": "Se 77%, Cu 21%; stretches Cu–Se"}, {"frequency_cm-1": 160, "symmetry": "Ag", "allowed_in": "Raman", "gruneisen_parameter": 1.5, "slope_cm-1_per_GPa": 4.6, "kinetic_energy_and_motion": "Se 65%, Cu 33%; stretches Cu–Se"}, {"frequency_cm-1": 162, "symmetry": "B1u", "allowed_in": "infrared", "gruneisen_parameter": 1.1, "slope_cm-1_per_GPa": 3.4, "kinetic_energy_and_motion": "Se 42%, Cu 32%, Y 26%; stretches Cu–Se"}, {"frequency_cm-1": 162, "symmetry": "Ag", "allowed_in": "Raman", "gruneisen_parameter": 1.0, "slope_cm-1_per_GPa": 3.0, "kinetic_energy_and_motion": "Se 91%"}, {"frequency_cm-1": 167, "symmetry": "B2u", "allowed_in": "infrared", "gruneisen_parameter": 1.1, "slope_cm-1_per_GPa": 3.3, "kinetic_energy_and_motion": "Se 90%"}, {"frequency_cm-1": 179, "symmetry": "Ag", "allowed_in": "Raman", "gruneisen_parameter": 0.91, "slope_cm-1_per_GPa": 3.1, "kinetic_energy_and_motion": "Se 91%"}, {"frequency_cm-1": 180, "symmetry": "B3g", "allowed_in": "Raman", "gruneisen_parameter": 0.99, "slope_cm-1_per_GPa": 3.4, "kinetic_energy_and_motion": "Se 60%, Cu 39%; stretches Cu–Se"}, {"frequency_cm-1": 190, "symmetry": "B1u", "allowed_in": "infrared", "gruneisen_parameter": 1.0, "slope_cm-1_per_GPa": 3.6, "kinetic_energy_and_motion": "Y 48%, Se 36%, Cu 16%"}, {"frequency_cm-1": 195, "symmetry": "B3g", "allowed_in": "Raman", "gruneisen_parameter": 1.34, "slope_cm-1_per_GPa": 4.9, "kinetic_energy_and_motion": "Se 99%"}, {"frequency_cm-1": 197, "symmetry": "B2u", "allowed_in": "infrared", "gruneisen_parameter": 0.88, "slope_cm-1_per_GPa": 3.3, "kinetic_energy_and_motion": "Y 59%, Se 32%"}, {"frequency_cm-1": 206, "symmetry": "B1u", "allowed_in": "infrared", "gruneisen_parameter": 2.17, "slope_cm-1_per_GPa": 8.4, "kinetic_energy_and_motion": "Se 60%, Y 39%"}, {"frequency_cm-1": 210, "symmetry": "B2u", "allowed_in": "infrared", "gruneisen_parameter": 1.18, "slope_cm-1_per_GPa": 4.7, "kinetic_energy_and_motion": "Y 66%, Se 28%"}], "bulk_modulus_GPa": 53, "percent_change_of_axes_for_1_percent_of_volume": {"a": 0.27, "b": 0.42, "c": 0.3}}, "structure": {"cell": {"a": 4.148, "b": 13.908, "c": 10.591}, "sites": [["Ba", "4c", 0, 0.2538, 0.25], ["Y", "4a", 0, 0, 0], ["Cu", "4c", 0, 0.533, 0.25], ["Se", "4c", 0, 0.9321, 0.25], ["Se", "8f", 0, 0.3648, 0.5616]], "relaxed_in": "r²SCAN+rVV10", "starting_structure": "a calculated one from the Materials Project"}, "ground_state": {"method": "r²SCAN+rVV10", "program": "dft", "energy_above_hull_meV_per_atom": 0, "magnetic_order": "none"}, "notes_on_the_results": {"notes": ["A separate calculation of its harmonic spectrum, by frozen waves, found no imaginary mode at its own wavevectors."]}, "run_times": {"this_property": ["r²SCAN+rVV10 relaxation in a fixed cell, 6 runs (12 atoms, 144 k-points): from 8 s (1 step) to 21 s (4 steps) on 16 vCPUs (AMD EPYC), summing to 98 s.", "r²SCAN+rVV10 finite-difference Γ-point phonons with their ground state, 4 runs (12 atoms): from 1.7 min (96 k-points) to 4.0 min (288 k-points) on 16 vCPUs (AMD EPYC), summing to 13 min.", "Together these used 4.0 vCPU-hours."]}}